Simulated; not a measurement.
{"formula": "ZrSi", "space_group": "Pnma", "property": "relaxed structure and ground state", "method": {"name": "PBE+D3", "program": "dft", "in_general": "The crystal is relaxed with density functional theory in a plane-wave PAW code, using PBE+D3, with spin. That is PBE, a GGA functional, with the D3(BJ) correction for dispersion forces. DFT starts from a learned potential's guess (PET-MAD or PET-OMat) where that lies near the starting structure, and from the starting structure too where the guess goes far. A few collinear magnetic orders are tried wherever a moment survives, and the relaxation keeps the starting symmetry unless such an order lowers it. All this is at 0 K, for perfectly ordered crystals, without zero-point energy, spin–orbit coupling or a Hubbard U."}, "values": {"volume_Å3_per_atom": 17.16, "density_g_per_cm3": 5.77, "formation_energy_eV_per_atom": -1.04, "band_gap_eV": 0.0, "magnetic_order": "none"}, "structure": {"cell": {"a": 6.931, "b": 3.76, "c": 5.269}, "sites": [["Zr", "4c", 0.1753, 0.25, 0.1249], ["Si", "4c", 0.043, 0.25, 0.638]], "relaxed_in": "PBE+D3", "starting_structure": "a calculated one from the Materials Project", "before_relaxation": {"space_group": "Pnma", "cell": {"a": 7.007, "b": 3.793, "c": 5.317}, "sites": [["Zr", "4c", 0.1752, 0.25, 0.1246], ["Si", "4c", 0.0427, 0.25, 0.6369]]}}, "notes_on_the_results": {"notes": ["Relaxed ZrSi: space group Pnma, 8 atoms in the primitive cell, 17.16 Å³ per atom, 5.77 g/cm³", "Neighbours: Zr has 7 Si at 2.71 to 2.90 Å and 6 Zr (2 at 3.34 and 4 at 3.40 Å). Si has 2 Si at 2.45 Å (100° apart) and 7 Zr at 2.71 to 2.90 Å.", "Formation energy: −1.040 eV per atom, from hcp Zr (space group P6_3/mmc) and Si (space group Fd-3m).", "Magnetism: no moments. No lower state came from starting with parallel spins.", "Band gap (PBE+D3): none, as the valence and conduction bands overlap, by at least 0.64 eV. The density of states at the Fermi level, averaged over about 0.1 eV, is 0.25 per eV per atom."]}, "run_times": {"this_calculation": ["PBE+D3 single point, 5 runs (8 atoms): from 5 s (240 k-points, light settings) to 10 s (630 k-points) on 4 vCPUs (Intel Xeon), summing to 35 s.", "PBE+D3 relaxation (8 atoms, 280 k-points, 6 steps): 12 s on 4 vCPUs (Intel Xeon).", "PBE+D3 single point with band energies, 3 runs (8 atoms, 320 k-points): from 6 s (bands at 17 k-points) to 14 s (bands at 282 k-points) on 4 vCPUs, summing to 28 s.", "PBE+D3 single point with band energies (8 atoms, 320 k-points, bands at 880 k-points): 7 s on 16 vCPUs (AMD EPYC).", "s-dftd3, D3 dispersion energies at several volumes (8 atoms): 1 s on 4 vCPUs (AMD EPYC).", "Together these used 6.9 vCPU-minutes."]}}